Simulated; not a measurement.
{"formula": "NdCuS2", "space_group": "P2_1/c", "property": "orbital make-up of the electronic states", "method": {"name": "r²SCAN, with Löwdin's projections of the states", "program": "our DFT code", "known_error": "In our tests on 61 crystals, our DFT code and VASP agreed within 0.05 eV on a centre and 1 point on a share nine times in ten, but another choice of orbitals often changes a share by 10 to 60% of itself, and typically moves a centre by 0.1 eV, or by 0.3 for an early metal's d and 0.7 for a metal's p."}, "notes": ["Our DFT code projects the states on free atoms' orbitals, made orthogonal by Löwdin's method, and our own script averages over energy, so counts and shares are approximate.", "A shell's centre is the mean energy of the middle 80% of its filled states, over all its element's atoms, and its marks are the means around their 10% and 90% points. Its count includes its share of the bonds, so a formally empty shell has one too.", "Energies are from the valence-band top, and states are counted down to −12 eV, or −17 for Nd 5d and S 3p. A shell may have gaps between its marks, so its centre is a mean and needn't be a level. Weight in a distant band can pull a mark far out, and the centre too.", "The shares of the highest filled and the lowest empty state are means over any states that are degenerate with them. Those within 0.3 eV can differ, since a flatter band nearby can outweigh that state.", "The rest of the states lies in shells that aren't named, such as most elements' outer s, or in no orbital, as between the atoms. Most metals' empty p shells aren't projected on, so their neighbours' counts and shares take in part of that weight.", "The d shell of Nd is wide enough to take in part of the neighbours' states, so its weight in the filled states can be too high.", "The remaining notes are on the crystal's structure and ground state.", "Nd is calculated as trivalent, with its 4f electrons held in the core, so their moment and levels are left out. Its PAW file is pslibrary's, regenerated with an added f projector that was set by agreement with VASP.", "r²SCAN puts Cu's and Ag's filled d levels too high, so such a compound's gap is typically 0.6 to 1.1 eV too narrow, and can close."], "caution": "The crystal's structure or ground state is in some doubt; see the notes after the results.", "structure": {"cell": {"a": 6.522, "b": 7.19, "c": 6.863, "beta": 97.74}, "sites": [["Nd", "4e", 0.191, 0.0514, 0.3013], ["Cu", "4e", 0.4232, 0.6594, 0.4465], ["S", "4e", 0.0861, 0.7256, 0.4983], ["S", "4e", 0.4128, 0.1154, 0.7239]], "relaxed_in": "r²SCAN", "starting_structure": "a measured one from the Crystallography Open Database"}, "values": {"filled_shells": {"Nd 5d": {"electrons_per_atom": 1.9, "centre_eV": null, "lower_mark_eV": null, "upper_mark_eV": -1.2}, "Cu 3d": {"electrons_per_atom": 9.7, "centre_eV": -2.04, "lower_mark_eV": -3.8, "upper_mark_eV": -0.8}, "S 3p": {"electrons_per_atom": 4.8, "centre_eV": -3.23, "lower_mark_eV": -5.0, "upper_mark_eV": -0.9}}, "shares_within_0.3_eV_of_the_valence_band_top_percent": {"S 3p": 51, "Cu 3d": 42, "Nd 5d": 4, "the rest": 3}, "shares_within_0.3_eV_of_the_conduction_band_bottom_percent": {"Nd 5d": 59, "S 3p": 9, "Cu 3d": 6, "the rest": 26}, "shares_of_the_highest_filled_state_percent": {"S 3p": 60, "Cu 3d": 36, "Nd 5d": 2, "the rest": 2}, "shares_of_the_lowest_empty_state_percent": {"Nd 5d": 58, "S 3p": 6, "Cu 3d": 5, "the rest": 30}}, "ground_state": {"method": "r²SCAN", "program": "our DFT code", "energy_above_hull_meV_per_atom": 0, "magnetic_order_without_4f_moments": "none"}, "notes_on_the_results": {"notes": ["Part of Nd 5d lies far down, among the s bands, which pull its lower mark down to −11.6 eV, and can pull its centre too, which comes out at −3.97 eV, so neither is given as a value.", "The remaining notes are on the crystal's structure and ground state.", "Learned potentials relaxed some other structures of this formula and put them higher, and DFT didn't calculate them, so one may still be lower."]}, "run_times": {"this_property": ["Our DFT code, r²SCAN single point with density of states (16 atoms, 4×4×4 k-mesh, 576-point k-mesh for the density of states): 54 s on 16 vCPUs (AMD EPYC)."]}}